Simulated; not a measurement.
{"formula": "KSeO2F", "space_group": "P2_1/m", "property": "lattice thermal conductivity", "of": {"temperature_K": 300}, "method": {"name": "harmonic phonons by finite displacements in r²SCAN", "program": "Our DFT code for the forces and phonopy 4.13 for the interpolation, with our own scripts for the force constants and sums", "known_error": "In our tests of r²SCAN, 11 of 136 crystals with a measured structure had an imaginary mode, and in 7 crystals whose lowest mode was at 20i to 73i cm⁻¹, VASP's lay within 9 cm⁻¹ of it."}, "notes": ["Wavevectors q are in the reciprocal axes of the conventional cell.", "The remaining notes are on the crystal's structure and ground state.", "The gap in r²SCAN is typically 20 to 30% too narrow, by our tests."], "caution": "Some of these results are doubtful; see the notes after them.", "structure": {"cell": {"a": 4.532, "b": 5.991, "c": 7.171, "beta": 109.75}, "sites": [["K", "2e", 0.1537, 0.25, 0.3237], ["Se", "2e", 0.4394, 0.25, 0.8477], ["O", "4f", 0.3622, 0.03, 0.7028], ["F", "2e", 0.0664, 0.25, 0.9117]], "relaxed_in": "r²SCAN", "starting_structure": "a calculated one from the Materials Project"}, "values": {"conductivity_W_per_m_K": null}, "ground_state": {"method": "r²SCAN", "program": "our DFT code", "energy_above_hull_meV_per_atom": 0, "magnetic_order": "none"}, "notes_on_the_results": {"notes": ["No conductivity was calculated, since the Boltzmann equation needs every phonon to be real.", "There are imaginary modes at 2 of the 10 wavevectors that were calculated. The lowest calculated mode is 32i cm⁻¹ at q = (1/2, 0, 1/2). It has 57% of its kinetic energy on F, 24% on O and 15% on Se. F moves furthest. So the crystal would distort at 0 K, unless zero-point motion prevents it. Heat can make such a structure stable, which harmonic phonons can't show."]}, "run_times": {"this_property": ["Our DFT code, r²SCAN single point, 78 runs: from 12 s (10 atoms, 80 k-points) to 28 s (20 atoms, 40 k-points) on 4 vCPUs (AMD EPYC), summing to 30 min.", "Our DFT code, r²SCAN single point, 30 runs (40 atoms, 20 k-points): 15 to 22 s each on 16 vCPUs (AMD EPYC), summing to 9.2 min.", "Our DFT code, r²SCAN DFPT permittivity and Born charges with their ground state (10 atoms, 60 k-points, further k-points of its own for the field's response): 12 s on 16 vCPUs (AMD EPYC).", "phonopy, phonon spectrum and thermal properties from given force constants (10 atoms): 4 s on 4 vCPUs (AMD EPYC).", "phonopy, phonon density of states from given force constants (10 atoms): 2 s on 4 vCPUs (AMD EPYC).", "Together these used 4.5 vCPU-hours."]}}